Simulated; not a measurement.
{"formula": "Sc4C3", "space_group": "I-43d", "property": "band gap", "method": {"name": "HSE06, without phonons or spin–orbit coupling, but for the values that name the coupling", "program": "dft", "known_error": "In our tests on 150 semiconductors to which it gave 1 to 4 eV, HSE06 missed the measured gap by 0.3 eV on average, and was up to about 1 eV too narrow in ionic ones."}, "values": {"band_gap_eV": 1.01, "gap_type": "direct", "valence_top_at": "Γ", "conduction_bottom_at": "Γ", "least_direct_gap_eV": 1.01, "band_gap_with_spin_orbit_eV": 1.01}, "structure": {"cell": {"a": 7.203}, "sites": [["Sc", "16c", 0.0491, 0.0491, 0.0491], ["C", "12a", 0.375, 0, 0.25]], "relaxed_in": "r²SCAN", "starting_structure": "a calculated one from the Materials Project"}, "ground_state": {"method": "r²SCAN", "program": "dft", "energy_above_hull_meV_per_atom": 0, "band_gap_eV": 0.58, "magnetic_order": "none"}, "notes_on_the_results": {"notes": ["Spin–orbit coupling doesn't change the gap in r²SCAN on this structure, and so is taken not to change HSE06's."]}, "run_times": {"this_property": ["HSE06 single point with band energies (14 atoms, 5×5×5 k-mesh, bands at 2 k-points): 57 s on 16 vCPUs (AMD EPYC).", "r²SCAN+SOC single point with band energies (14 atoms, 5×5×5 k-mesh, with a search for the band edges): 58 s on 16 vCPUs (AMD EPYC).", "Together these used 31 vCPU-minutes.", "Of these, the runs added for a study of the band edges with spin–orbit coupling used 15 vCPU-minutes."]}}